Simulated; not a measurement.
{"formula": "Eu4B4O11F2", "space_group": "C2/c", "property": "band gap", "method": {"name": "HSE06, without phonons or spin–orbit coupling", "program": "dft", "known_error": "We have no test on trivalent europium, whose empty 4f level may set the gap, and in our tests on three chalcogenides of divalent europium, whose gaps start from 4f levels, HSE06 was 1 to 1.5 eV narrower than the measured gap."}, "notes": ["The least direct gap is taken within one spin.", "HSE06 with spin–orbit coupling isn't set up here for magnets.", "Spin–orbit coupling, which is left out, splits a partly filled f shell, and may change this gap markedly.", "Coordinates of k are in the reciprocal axes of the conventional cell.", "The remaining notes are on the crystal's structure and ground state.", "r²SCAN puts Eu's filled 4f levels too high, which narrows the gap of a compound of divalent Eu or closes it, and its volume can be 5% too small. It also binds trivalent Eu too weakly, by about 0.6 eV for each Eu atom beyond its usual error, in our test against measurement.", "r²SCAN can choose the wrong magnetic order, or give one to a crystal that really has none."], "caution": "The crystal's structure or ground state is in some doubt; see the notes after the results.", "values": {"band_gap_eV": 2.82, "gap_type": "indirect, but nearly direct", "valence_top_at": "zone-boundary point k = (1, 0, 0)", "conduction_bottom_at": "zone-boundary point k = (0.5, 0.5, −0.5)", "least_direct_gap_eV": 2.83, "least_direct_gap_at": "zone-boundary point k = (1, 0, 0)", "band_gap_with_spin_orbit_eV": null}, "structure": {"cell": {"a": 13.719, "b": 4.688, "c": 13.702, "beta": 90.84}, "sites": [["Eu", "8f", 0.0611, 0.0134, 0.3707], ["Eu", "8f", 0.22, 0.0125, 0.1285], ["B", "8f", 0.0929, 0.4656, 0.2139], ["B", "8f", 0.0947, 0.4558, 0.5254], ["O", "4e", 0, 0.3412, 0.25], ["O", "8f", 0.0771, 0.1707, 0.537], ["O", "8f", 0.0895, 0.3655, 0.1062], ["O", "8f", 0.1015, 0.2358, 0.7268], ["O", "8f", 0.1136, 0.4435, 0.9346], ["O", "8f", 0.1721, 0.2996, 0.2575], ["F", "8f", 0.2301, 0.0224, 0.4282]], "relaxed_in": "r²SCAN", "starting_structure": "a calculated one from the Materials Project"}, "ground_state": {"method": "r²SCAN", "program": "dft", "energy_above_hull_meV_per_atom": 22, "band_gap_eV": 0.31, "magnetic_order": "ferromagnetic"}, "notes_on_the_results": {"notes": ["Both edges belong to the majority spin.", "The remaining notes are on the crystal's structure and ground state.", "Its Eu has a moment of about 6 μB, which marks it as trivalent, or nearly so. The real trivalent ion has no moment in its ground state, since its orbital moment, which is left out here, cancels its spin. r²SCAN also puts its one empty majority-spin 4f level at or just above the Fermi level, which closes any real gap or makes it far too narrow."]}, "run_times": {"this_property": ["HSE06 single point with band energies (42 atoms, 24 k-points, bands at 6 k-points, spin-polarised): 3.3 min on 32 vCPUs (Intel Xeon)."]}}